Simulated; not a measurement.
{"material": "amorphous Si₈₉Ba₁₁ oxynitride with 75% N", "family": "silicate glasses and oxynitrides", "design": {"base": "Si", "second": "Ba", "second_percent": 11, "third": null, "third_percent": 0, "fourth": null, "fourth_percent": 0, "nitrogen": 75}, "nominal_atomic_percent": {"Ba": 4.63, "N": 43.42, "O": 14.47, "Si": 37.48}, "method": "One cell of this glass, which learned potentials quenched from the melt and DFT then relaxed. One cell's values scatter about the glass's. Springs kept the hot anions from pairing. So fast a quench leaves more disorder than a real glass has, and the composition may really crystallise or unmix. VASP then calculated the cells in r²SCAN+rVV10 at one k-point, without spin. A cell counts as relaxed if no force is over 0.15 eV/Å. A learned potential proposes how the ions follow a strain or a field, and directions in which it slides are pinned. That can leave one cell's modulus a fifth too high. The moduli are Voigt's averages, an upper bound. Neighbours are counted within 1.32 times the cation's usual distance to its three nearest anions, and their means are over the cations. The mean bond length averages each kind of bond's median. The formation energy is from the elements' crystals and molecules, whose runs had their own cutoff and k-meshes, with no correction. The electrons' responses are plain r²SCAN's. The spectrum is of independent electrons on a finer mesh, with the empty bands raised by HSE06's shift. Tauc's line is fitted where α is 30,000 to 200,000 per cm, and no gap is given where it ends well below the cells' lowest transitions. The index is at 633 nm, from ε∞ in a finite field, with that spectrum's dispersion.", "check_against_measurements": {"summary": "Against measurements on dense films and bulk glasses of oxides and oxynitrides, this method's mean error, and its root-mean-square error in a change, were: density 1% low and 5% (45 cases); Young's modulus 18% low and 21% (29 cases); index 1% high and 3% (34 cases); dielectric constant κ 3% low and 37% (76 cases); Tauc gap 13% low and 23% (31 cases, and 1 with no value). Over amorphous materials of all sorts, they were 1% high and 2% for 50 bond lengths, and 1% high and 13% for 53 coordination numbers. No formation energy or thermal conductivity was compared.", "properties": {"density": {"bar": "met", "least_change_taken_as_resolved": "12%"}, "Young's modulus": {"bar": "missed, with an error in a change of 21% (23% among films), against a bar of 11% and 64% for predicting no change", "least_change_taken_as_resolved": "26%"}, "refractive index": {"bar": "missed, with an error in a change of 4.1% among films, against a bar of 3.5% and 19% for predicting no change", "least_change_taken_as_resolved": "7%"}, "dielectric constant κ": {"bar": "missed, with an error in a change of 37% (45% among films), against a bar of 15% and 90% for predicting no change", "least_change_taken_as_resolved": "57%"}, "Tauc gap": {"bar": "missed, with an error in a change of 23%, against a bar of 9% and 39% for predicting no change", "least_change_taken_as_resolved": "26%"}, "mean bond length": {"bar": "missed, with an error in a change of 2.7% among films, against a bar of 2% and 22% for predicting no change", "least_change_taken_as_resolved": "4%"}, "mean coordination number": {"bar": "missed, with an error in a change of 13% (15% among films), against a bar of 10% and 69% for predicting no change", "least_change_taken_as_resolved": "17%"}}}, "atoms_in_the_cell": {"Ba": 5, "N": 44, "O": 15, "Si": 38}, "density_g_per_cm3": 3.319, "youngs_modulus_gpa": 149.742, "mean_coordination": 4.395, "mean_bond_length_angstrom": 1.969, "formation_energy_ev_per_atom": -1.53, "static_dielectric_constant": 9.14, "refractive_index": 1.911, "tauc_gap_ev": 4.494, "bulk_modulus_gpa": 109.781, "shear_modulus_gpa": 58.83, "electronic_dielectric_constant": 3.551, "hse06_gap_between_levels_at_gamma_ev": 3.672, "failures": [], "structure_from_the_learned_potential": {"cubic_cell_side_angstrom": 10.931, "positions_angstrom": {"Ba": [[3.571, 9.635, 9.59], [3.034, 7.801, 5.27], [1.097, 4.525, 2.887], [3.117, 4.597, 10.164], [6.321, 2.119, 9.492]], "N": [[5.274, 9.485, 7.716], [4.142, 2.9, 5.747], [1.055, 9.539, 3.039], [6.262, 6.746, 6.792], [9.58, 9.591, 3.642], [1.389, 2.159, 5.794], [2.776, 8.039, 1.347], [5.405, 8.446, 0.498], [1.359, 3.511, 8.428], [5.97, 10.133, 2.799], [7.783, 2.554, 6.191], [0.826, 5.946, 0.633], [3.836, 5.636, 6.434], [4.97, 7.459, 3.215], [8.137, 0.752, 2.728], [4.557, 4.489, 3.534], [9.342, 2.631, 1.403], [8.589, 5.556, 5.838], [6.099, 2.011, 4.102], [2.319, 2.664, 1.53], [7.605, 10.821, 5.107], [0.413, 10.498, 5.561], [0.909, 9.01, 0.222], [9.023, 3.495, 3.735], [7.655, 8.28, 8.693], [9.929, 9.867, 9.131], [2.684, 0.121, 1.315], [0.487, 1.599, 10.631], [3.068, 0.375, 6.557], [5.102, 6.971, 9.021], [0.329, 1.129, 7.923], [7.248, 8.179, 4.698], [1.234, 8.716, 7.391], [10.171, 3.892, 6.571], [5.812, 1.072, 6.749], [9.315, 8.876, 6.457], [6.689, 4.1, 2.041], [4.758, 9.676, 5.054], [4.91, 6.036, 1.046], [8.368, 0.162, 7.709], [9.602, 7.619, 10.702], [2.134, 7.098, 9.494], [10.316, 6.984, 2.607], [9.82, 10.698, 0.833]], "O": [[2.721, 1.535, 9.817], [5.261, 4.348, 8.552], [3.009, 1.227, 3.878], [6.854, 5.823, 3.908], [7.245, 6.334, 10.534], [7.825, 9.18, 1.377], [6.052, 4.252, 5.767], [4.797, 2.03, 1.93], [9.097, 1.604, 9.743], [10.734, 1.252, 3.416], [9.091, 5.229, 1.222], [0.19, 6.267, 7.44], [0.31, 7.86, 4.958], [6.163, 0.084, 0.076], [8.952, 5.806, 8.616]], "Si": [[8.696, 9.404, 7.995], [1.166, 7.3, 8.214], [7.211, 6.533, 5.351], [8.75, 3.802, 5.478], [9.303, 1.966, 2.989], [0.618, 3.068, 7.009], [10.229, 9.28, 10.699], [7.517, 0.899, 6.463], [6.742, 0.486, 3.685], [1.25, 2.033, 9.155], [5.918, 2.57, 5.773], [8.399, 7.0, 9.613], [9.683, 5.475, 7.186], [1.889, 9.534, 1.555], [5.734, 8.846, 3.983], [4.45, 4.514, 5.34], [4.792, 10.534, 6.489], [6.05, 8.03, 7.955], [10.792, 8.252, 3.418], [1.599, 7.364, 0.156], [0.082, 8.919, 6.208], [10.181, 6.46, 1.041], [1.99, 1.454, 0.437], [1.34, 0.558, 6.564], [3.299, 1.508, 2.323], [5.112, 5.693, 7.656], [8.788, 10.243, 2.104], [9.843, 1.454, 0.287], [9.738, 0.566, 8.623], [3.038, 1.757, 5.44], [8.394, 9.331, 5.041], [6.295, 9.805, 1.087], [8.395, 4.042, 2.056], [0.111, 10.676, 3.911], [5.67, 5.657, 2.752], [5.723, 6.882, 10.64], [5.57, 3.117, 2.906], [4.388, 7.604, 1.63]]}}, "structure_relaxed_by_dft": {"cubic_cell_side_angstrom": 10.93, "positions_angstrom": {"Ba": [[3.547, 9.651, 9.584], [3.036, 7.839, 5.254], [0.957, 4.444, 2.907], [3.125, 4.568, 10.182], [6.337, 2.091, 9.459]], "N": [[5.268, 9.496, 7.73], [4.145, 2.897, 5.739], [1.066, 9.543, 3.048], [6.225, 6.759, 6.762], [9.584, 9.589, 3.644], [1.387, 2.168, 5.795], [2.779, 8.029, 1.36], [5.401, 8.457, 0.498], [1.36, 3.517, 8.422], [5.967, 10.136, 2.791], [7.786, 2.566, 6.199], [0.828, 5.931, 0.63], [3.811, 5.636, 6.417], [4.978, 7.459, 3.221], [8.137, 0.749, 2.716], [4.56, 4.491, 3.531], [9.358, 2.635, 1.413], [8.584, 5.573, 5.836], [6.107, 2.019, 4.091], [2.317, 2.659, 1.554], [7.612, 10.826, 5.1], [0.412, 10.495, 5.575], [0.914, 8.997, 0.227], [9.005, 3.502, 3.734], [7.644, 8.279, 8.693], [9.916, 9.848, 9.137], [2.686, 0.119, 1.314], [0.495, 1.631, 10.636], [3.072, 0.376, 6.566], [5.103, 6.97, 9.011], [0.359, 1.064, 7.963], [7.251, 8.181, 4.686], [1.248, 8.703, 7.395], [10.175, 3.916, 6.56], [5.819, 1.075, 6.738], [9.308, 8.866, 6.454], [6.678, 4.095, 2.022], [4.77, 9.682, 5.058], [4.914, 6.044, 1.05], [8.385, 0.164, 7.699], [9.61, 7.612, 10.693], [2.163, 7.086, 9.501], [10.325, 6.993, 2.6], [9.837, 10.696, 0.833]], "O": [[2.728, 1.553, 9.817], [5.245, 4.347, 8.539], [3.02, 1.202, 3.889], [6.869, 5.823, 3.886], [7.237, 6.363, 10.553], [7.833, 9.18, 1.378], [6.053, 4.262, 5.765], [4.798, 2.02, 1.922], [9.107, 1.595, 9.745], [10.722, 1.253, 3.438], [9.099, 5.23, 1.231], [0.174, 6.271, 7.465], [0.307, 7.856, 4.963], [6.184, 0.086, 0.062], [8.921, 5.794, 8.621]], "Si": [[8.689, 9.398, 7.993], [1.183, 7.289, 8.226], [7.202, 6.541, 5.336], [8.736, 3.821, 5.477], [9.291, 1.965, 2.997], [0.65, 3.13, 6.98], [10.235, 9.269, 10.701], [7.526, 0.904, 6.458], [6.743, 0.494, 3.676], [1.244, 2.032, 9.143], [5.919, 2.573, 5.766], [8.392, 7.007, 9.618], [9.667, 5.488, 7.191], [1.894, 9.526, 1.561], [5.741, 8.853, 3.982], [4.442, 4.512, 5.33], [4.791, 10.542, 6.492], [6.044, 8.034, 7.946], [10.801, 8.256, 3.42], [1.612, 7.35, 0.161], [0.079, 8.911, 6.221], [10.188, 6.461, 1.032], [1.993, 1.46, 0.445], [1.339, 0.559, 6.58], [3.299, 1.497, 2.331], [5.09, 5.695, 7.642], [8.802, 10.244, 2.101], [9.854, 1.454, 0.292], [9.746, 0.548, 8.631], [3.037, 1.752, 5.446], [8.397, 9.331, 5.036], [6.299, 9.806, 1.084], [8.381, 4.039, 2.042], [0.119, 10.675, 3.926], [5.662, 5.66, 2.748], [5.71, 6.89, 10.638], [5.564, 3.116, 2.895], [4.394, 7.609, 1.64]]}}, "run_times": ["melt and quench on the learned potential PET-MAD-S 1.6 (with VASP's single points, to correct its pressure), 6 runs (100 to 102 atoms): 3,516 to 5,171 s each on 4 vCPUs (AMD EPYC, Intel Xeon).", "r²SCAN+rVV10 relaxation in VASP, 6 runs (100 to 102 atoms): 216 to 1,214 s each on 16 vCPUs (AMD EPYC, Intel Xeon).", "r²SCAN response to a field in VASP, 4 runs (100 to 102 atoms): 518 to 719 s each on 16 vCPUs (AMD EPYC, Intel Xeon).", "r²SCAN+rVV10 force constants in VASP, 4 runs (100 to 102 atoms): 513 to 647 s each on 16 vCPUs (AMD EPYC, Intel Xeon).", "r²SCAN+rVV10 elastic constants in VASP, 6 runs (100 to 102 atoms): 502 to 911 s each on 16 vCPUs (AMD EPYC, Intel Xeon).", "HSE06 levels in VASP, 4 runs (100 to 102 atoms): 113 to 181 s each on 16 vCPUs (AMD EPYC, Intel Xeon).", "r²SCAN optical spectrum in VASP, 4 runs (100 to 102 atoms): 324 to 770 s each on 16 vCPUs (AMD EPYC, Intel Xeon)."]}